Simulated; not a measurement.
{"formula": "YPd6Zn6", "space_group": "Immm", "property": "electric field gradients and quadrupole couplings", "method": {"name": "r²SCAN", "program": "our DFT code", "known_error": "In our tests on 74 crystals, 83 quadrupole couplings of various elements lay typically 10% from the measured ones, and within 25% four times in five, though small ones can be far off."}, "notes": ["The gradients are for atoms at rest. Vzz is the tensor's principal value of largest size. A coupling is the size of eQVzz/h, for the isotope's tabulated quadrupole moment Q (Stone, IAEA, INDC(NDS)-0833, 2021). A site's number counts its element's sites in the structure's order."], "caution": "Some of these results are doubtful; see the notes after them.", "values": {"sites": {"Y": {"Vzz_1e21_V_per_m2": 2.79, "asymmetry": 0.03}, "Pd1": {"Vzz_1e21_V_per_m2": 3.78, "asymmetry": 0.07, "isotope": "105Pd", "quadrupole_coupling_size_MHz": 60.4, "highest_NQR_line_MHz": 18.1}, "Pd2": {"Vzz_1e21_V_per_m2": -3.82, "asymmetry": 0.7, "isotope": "105Pd", "quadrupole_coupling_size_MHz": 61.0, "highest_NQR_line_MHz": 16.9}, "Pd3": {"Vzz_1e21_V_per_m2": 0.68, "asymmetry": 0.8, "isotope": "105Pd", "quadrupole_coupling_size_MHz": 10.9, "highest_NQR_line_MHz": 2.96}, "Zn1": {"Vzz_1e21_V_per_m2": 1.36, "asymmetry": 0.6, "Vzz_axis": "along a", "isotope": "67Zn", "quadrupole_coupling_size_MHz": 4.0, "highest_NQR_line_MHz": 1.13}, "Zn2": {"Vzz_1e21_V_per_m2": -2.4, "asymmetry": 0.91, "Vzz_axis": "at 84° to its shortest bond (to Zn)", "isotope": "67Zn", "quadrupole_coupling_size_MHz": 7.09, "highest_NQR_line_MHz": 1.9}}}, "structure": {"cell": {"a": 5.164, "b": 8.725, "c": 8.742}, "sites": [["Y", "2a", 0, 0, 0], ["Pd", "4g", 0, 0.3439, 0], ["Pd", "4i", 0, 0, 0.34], ["Pd", "4j", 0.5, 0, 0.1828], ["Zn", "4h", 0, 0.2588, 0.5], ["Zn", "8k", 0.25, 0.25, 0.25]], "relaxed_in": "r²SCAN", "starting_structure": "a calculated one from the Alexandria database"}, "ground_state": {"method": "r²SCAN", "program": "our DFT code", "energy_above_hull_meV_per_atom": 58, "magnetic_order": "none"}, "notes_on_the_results": {"notes": ["The gradient at Pd1, Pd2 and Pd3 is what is left of large parts that cancel. In our repeats of gradients over 0.3 × 10²¹ V/m² that passed our other checks, our DFT code's and VASP's sizes differed by over a quarter at 3 of 36 sites of Pd and 12 of 55 of Pt.", "At Y, Pd1, Pd2 and Pd3, a coarser mesh of k-points may change the gradient by up to a quarter, or by 0.04 × 10²¹ V/m² where it is small.", "Where the asymmetry is near 1, Vzz's sign and axis say little."]}, "run_times": {"this_property": ["Our DFT code, r²SCAN single point with electric field gradients, 2 runs (13 atoms): 15 s (500 k-points) and 42 s (1,215 k-points) on 16 vCPUs (Intel Xeon)."]}}